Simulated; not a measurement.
{"formula": "ZrFeBC", "space_group": "P4/nmm", "property": "relaxed structure and formation energy", "method": {"name": "r²SCAN", "program": "dft", "known_error": "On magnetic metals in our tests, it missed measured formation enthalpies by 0.08 eV per atom and volumes by 2% on average. Its competing phases and elements may have used any of our builds. Put on one zero, their energies agreed within 0.13 meV per atom in nine of ten, but about one magnetic run in fifty ended in another state."}, "notes": ["A learned potential took the relaxation's first steps, and DFT finished it. No distortion of lower symmetry was looked for, except any that an order of spins or orbitals brings, so the crystal may be unstable against one.", "The hull is built from a list of measured and predicted phases of these elements, in the same method. Most of those were relaxed by a learned potential and then loosely by DFT, which in a few left the potential's cell as it was.", "In our tests the cohesive energies of 22 transition metals missed by 0.4 eV per atom on average, and a compound carries its elements' errors in proportion.", "The states at the Fermi level are averaged over about 0.1 eV.", "Our list of phases has no other structure of this formula, so none was compared.", "r²SCAN puts the magnetic metals Cr, Fe and Co too low in energy beside many of their compounds, so one that has been made can seem unstable, most of all where that element is among its competing phases. In our tests, the formation energies of CoSb, Co₂P, Zr₂Co, HfCo₂, FeGe, FeSi and Cr₃Si lay about 0.1 to 0.2 eV per atom above measured ones, but those of Pt's alloys with Cr or Fe (CrPt₃, FePt, FePt₃ and Fe₃Pt) lay about as far below.", "r²SCAN can give a metal moments that are too large, or that the real one lacks, and can choose the wrong order."], "values": {"formation_energy_eV_per_atom": -0.576, "energy_above_hull_meV_per_atom": 90, "cohesive_energy_eV_per_atom": 6.62, "band_gap_eV": 0.0, "states_at_fermi_level_per_eV_per_atom": 0.23, "unenhanced_sommerfeld_coefficient_mJ_per_K2_per_mol_of_atoms": 0.55, "density_g_per_cm3": 6.51, "volume_Å3_per_atom": 10.83, "magnetic_order": "antiferromagnetic", "kind_of_order_is_decided_in_this_method": true, "net_moment_μB_per_formula_unit": 0.0, "dimensions_of_bonding": 3, "is_polar": false, "nearest_neighbours_Å": {"B–C": 1.53, "Fe–B": 2.12, "Zr–C": 2.22}, "neighbours": {"Zr": "5 C (1 at 2.22 and 4 at 2.38 Å), 4 B at 2.73 Å, 4 Fe at 3.13 Å and 8 Zr (4 at 3.36 and 4 at 3.38 Å)", "Fe": "4 B at 2.12 Å, 4 Fe at 2.37 Å and 4 Zr at 3.13 Å [FeB₄ tetrahedron, angles 104 to 112°]", "B": "1 C at 1.53 Å, 4 Fe at 2.12 Å and 4 Zr at 2.73 Å", "C": "1 B at 1.53 Å and 5 Zr (1 at 2.22 and 4 at 2.38 Å)"}, "lowest_mixture_of_other_formulas": [{"formula": "Fe2B", "space_group": "I4/mcm", "share_of_atoms": 0.375, "formation_energy_eV_per_atom": -0.243, "structure_is_from": "the Materials Project"}, {"formula": "ZrC", "space_group": "Fm-3m", "share_of_atoms": 0.375, "formation_energy_eV_per_atom": -1.003, "structure_is_from": "the Materials Project"}, {"formula": "ZrB2", "space_group": "P6/mmm", "share_of_atoms": 0.188, "formation_energy_eV_per_atom": -1.063, "structure_is_from": "the Materials Project"}, {"formula": "C", "share_of_atoms": 0.062}], "energy_above_that_mixture_meV_per_atom": 90}, "structure": {"origin_choice": 2, "cell": {"a": 3.357, "c": 7.687}, "sites": [["Zr", "2c", 0.25, 0.25, 0.3438], ["Fe", "2a", 0.75, 0.25, 0], ["B", "2c", 0.25, 0.25, 0.8309], ["C", "2c", 0.25, 0.25, 0.6323]], "relaxed_in": "r²SCAN", "before_relaxation": {"source": "a calculated one from the Alexandria database", "space_group": "P4/nmm", "origin_choice": 2, "cell": {"a": 3.365, "c": 7.715}, "sites": [["Zr", "2c", 0.25, 0.25, 0.3427], ["Fe", "2a", 0.75, 0.25, 0], ["B", "2c", 0.25, 0.25, 0.8327], ["C", "2c", 0.25, 0.25, 0.6332]]}}, "notes_on_the_results": {"notes": ["Through its 5 C, Zr shares edges with 8 Zr, and corners with 4 Zr (Zr–C–Zr 171°). That count leaves out Fe and B.", "The formation energy is relative to ω-Zr (lower in r²SCAN than its usual form), ferromagnetic bcc Fe, α-rhombohedral B and graphite.", "Its electrons could fill whole bands, but these overlap the next by at least 0.73 eV."]}, "run_times": {"relaxation_and_ground_state": ["The learned potential PET-OMat, first guess at the structure, which DFT may not use (8 atoms): 9 s on 4 vCPUs (AMD EPYC).", "r²SCAN single point, 13 runs: from 4 s (8 atoms, 384 k-points, light settings) to 15 s (8 atoms, 968 k-points, spin-polarised) on 4 vCPUs (AMD EPYC), summing to 2.0 min.", "r²SCAN single point, 9 runs (spin-polarised): from 4 s (16 atoms, 150 k-points, light settings) to 26 s (32 atoms, 128 k-points, light settings) on 16 vCPUs, summing to 2.2 min.", "r²SCAN relaxation, 3 runs (spin-polarised, 6 steps): from 13 s (16 atoms, 243 k-points) to 15 s (16 atoms, 256 k-points) on 16 vCPUs, summing to 42 s.", "r²SCAN single point, 2 runs (spin-polarised, light settings): 16 s (16 atoms, 256 k-points) and 18 s (8 atoms, 384 k-points) on 4 vCPUs (AMD EPYC).", "r²SCAN single point with band energies (16 atoms, 484 k-points, bands at 141 k-points, spin-polarised): 18 s on 16 vCPUs (Intel Xeon).", "Together these used 62 vCPU-minutes."]}}